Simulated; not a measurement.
{"formula": "SrMgCu2H6", "space_group": "C2/c", "property": "band gap", "method": {"name": "HSE06, without phonons or spin–orbit coupling, but for the values that name the coupling", "program": "dft", "known_error": "In our tests on 80 compounds of Cu or Ag, HSE06 missed the measured gap by 0.35 eV on average, and was usually too narrow."}, "notes": ["Coordinates of k are in the reciprocal axes of the conventional cell."], "structure": {"cell": {"a": 8.697, "b": 9.398, "c": 5.415, "beta": 105.44}, "sites": [["Sr", "4e", 0, 0.1735, 0.25], ["Mg", "4e", 0, 0.5941, 0.25], ["Cu", "8f", 0.2279, 0.0915, 0.8077], ["H", "8f", 0.0813, 0.4053, 0.1161], ["H", "8f", 0.1521, 0.2456, 0.6993], ["H", "8f", 0.1649, 0.0117, 0.038]], "relaxed_in": "r²SCAN", "starting_structure": "a calculated one from the Alexandria database"}, "values": {"band_gap_eV": 2.36, "gap_type": "direct", "valence_top_at": "zone-boundary point k = (0, 1, 0)", "conduction_bottom_at": "zone-boundary point k = (0, 1, 0)", "least_direct_gap_eV": 2.36, "band_gap_with_spin_orbit_eV": 2.36}, "ground_state": {"method": "r²SCAN", "program": "dft", "energy_above_hull_meV_per_atom": 45, "band_gap_eV": 1.48, "magnetic_order": "none"}, "notes_on_the_results": {"notes": ["Spin–orbit coupling doesn't change the gap in r²SCAN on this structure, and so is taken not to change HSE06's."]}, "run_times": {"this_property": ["HSE06 single point with band energies (20 atoms, 75 k-points, bands at 6 k-points): 15 s on 16 vCPUs (AMD EPYC).", "r²SCAN+SOC single point with band energies (20 atoms, 48 k-points, with a search for the band edges over many further k-points): 8 s on 16 vCPUs (AMD EPYC).", "Together these used 6.1 vCPU-minutes.", "Of these, the runs added for a study of the band edges with spin–orbit coupling (methods run: r²SCAN+SOC) used 2.1 vCPU-minutes.", "A calculation may also rest on runs that weren't added for it."]}}